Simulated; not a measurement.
{"formula": "PaUO4", "space_group": "I4_1/amd", "property": "refractive index and optical absorption", "method": {"name": "r²SCAN+U by independent particles, moved to HSE06's gap, without excitons, local fields, phonons or spin–orbit coupling", "program": "dft", "known_error": "In our test on PbTe, whose gap spin–orbit coupling nearly closes, this method falsely made it a solar cell of 28% efficiency."}, "notes": ["Spin–orbit coupling, which is left out, splits a partly filled f shell, and may change the gap and this spectrum markedly.", "The onsets share the error of HSE06's gap. In our tests on four magnetic dioxides of actinides, HSE06 missed the measured gap by 0.3 eV on average.", "Coordinates of k are in the reciprocal axes of the conventional cell.", "The remaining notes are on the crystal's structure and ground state.", "Few compounds of Pa have been made, so a missing competing phase is likelier than usual.", "A partly filled 5f shell has several states in r²SCAN, and a calculation can end in one that is up to 0.1 eV per atom above the lowest, with another gap and another ranking of the magnetic orders.", "The ground state's moments on protactinium and uranium are the spins alone, without the orbital moments that spin–orbit coupling brings. The real moments on protactinium and uranium, and their order, may be quite different, or they may vanish.", "r²SCAN puts the filled 5f levels of protactinium too high and the empty ones too low, so the real gap may be much wider than r²SCAN's, as it was by 1.5 to 2 eV in our tests of three dioxides.", "With spin–orbit coupling a gap in r²SCAN+U is usually too narrow, so it needn't be nearer the real one than the gap without.", "r²SCAN+U can choose the wrong magnetic order, or give one to a crystal that really has none."], "caution": "Some of these results are doubtful; see the notes after them.", "values": {"refractive_index_at_long_wavelengths": 4.11, "electronic_permittivity": 17.0, "refractive_index_at_589_nm": 0.61, "refractive_index_at_589_nm_by_polarisation": {"across c": 0.34, "along c": 1.14}, "birefringence_at_long_wavelengths": 0.609, "birefringence_at_589_nm": 0.983, "abbe_number": null, "onset_of_direct_absorption_at_1_per_μm_eV": 0.61, "onset_above_band_gap_eV": 0.13, "onset_of_direct_absorption_at_10_per_μm_eV": 0.69, "direct_absorption_at_589_nm_per_μm": 17, "efficiency_of_an_ideal_solar_cell_0.5_μm_thick_by_direct_absorption_percent": 12.9}, "structure": {"origin_choice": 2, "cell": {"a": 5.485, "c": 10.937}, "sites": [["Pa", "4a", 0, 0.75, 0.125], ["U", "4b", 0, 0.25, 0.375], ["O", "16f", 0.2368, 0, 0]], "relaxed_in": "r²SCAN+U (U = 1 eV on uranium)", "starting_structure": "a calculated one from the Alexandria database"}, "ground_state": {"method": "r²SCAN+U", "program": "dft", "energy_above_hull_meV_per_atom": 0, "magnetic_order": "ferromagnetic"}, "notes_on_the_results": {"notes": ["Spin–orbit coupling takes much of r²SCAN+U's gap, so this spectrum, which lacks it, may be far from the real one.", "Every transition is moved up by 0.46 eV, which makes the least direct gap 0.61 eV, as in HSE06. The band gap in HSE06 is 0.49 eV, and without phonons nothing is absorbed between the two.", "The transition across r²SCAN+U's least direct gap, at a point near k = (0.45, 0.01, 0), is weak: its Kane energy 2|p|²/m is 0.03 eV, as a mean over polarisations (0.00 across c and 0.09 along c). No transition at that point up to 3.0 eV higher has a mean Kane energy of 1 eV. But absorption is strong just above that gap, so the transition across the least direct gap doesn't describe the edge.", "The polarisations' onsets lie close together: their spread, from where one reaches 1 per μm to where all do, is 0.04 eV.", "Up to 8 eV, the mean ε₂, smoothed by 0.1 eV, has peaks of 24 at 0.8 eV, 1.0 at 2.9 eV and 5.3 at 5.5 eV.", "Light of 589 nm lies above the direct gap, so the index there is the real part of a complex one, which we haven't tested and which can change fast with the wavelength. The mean index rises by 0.9161 from 656 to 486 nm, for an Abbe number of -0.4, which doesn't count, since the crystal absorbs at or near those wavelengths.", "The mean indices, the absorption, its onsets and the efficiency are from n and k averaged over the three principal polarisations, whose permittivities are the eigenvalues of the complex tensor. The electronic permittivity is the mean of those eigenvalues in the static limit, and so needn't be the mean index squared. At 589 nm the three polarisations have indices of 0.15, 0.54 and 1.14, and coefficients 4πk/λ of 20, 18 and 14 per μm. The calculated state has less symmetry than the space group, so the principal polarisations aren't those that the space group singles out, and this spectrum is that of one domain. A figure across c is from ε averaged over that plane. Where the polarisations differ much, a real film or powder can be far from their mean, depending on its grains' size and orientation. For the first polarisation, ε₁ is negative, and a flat face would reflect 72% of the light, so the coefficient says how fast light dies away inside the crystal, and not how much of a beam is absorbed. Strong transitions at lower photon energies push at least one polarisation's ε₁ near or below zero there. Local fields and those transitions' lifetimes would move and weaken that resonance, so the values at this wavelength are only rough.", "Sunlight (AM1.5G) offers 66.8 mA/cm² above the band gap of 0.49 eV, of which a film 500 nm thick on a mirror, with no reflection at its front, absorbs 61.5 by direct transitions. With only the radiative loss of a perfect absorber with that gap, a film's efficiency would be 12.9%. That is as uncertain as the absorption near the edge.", "The shift exceeds the gap that it corrects, so the strength of the absorption near the edge is uncertain. Where that absorption is strong, the index is uncertain too, even at long wavelengths. In a magnet one shift for all transitions is crude, and those within an ion's own shell, which colour many such crystals, are missing. Its magnetic order, with its orbitals, has less symmetry than the given structure, and so adds to any difference between polarisations. Domains, or warmth, would average that part out. With Pa and uranium, spin–orbit coupling could lower the edge by anything from almost nothing to about 1.2 eV, and no value from this spectrum is corrected for that. If p, d or f levels of Pa and uranium form a band edge, spin–orbit coupling mixes them, which can brighten a weak or forbidden transition, though not one that parity forbids. r²SCAN+U misplaces the f levels of Pa and uranium, so the transitions from or to them are unreliable.", "The order of its orbitals, or a slight distortion, splits polarisations that the given structure makes alike, so the spread of the onsets is unsure, and the birefringence may owe something to that order.", "The remaining notes are on the crystal's structure and ground state.", "An order of the f orbitals shifts atoms by up to 0.03 Å, which is averaged out in the structure that is given."]}, "run_times": {"this_property": ["HSE06 single point with band energies, 3 runs (12 atoms, 45 k-points, spin-polarised): from 7.8 min (bands at 8 k-points) to 13 min (bands at 9 k-points) on 16 vCPUs, summing to 31 min.", "PBEsol+U single point, 2 runs (12 atoms, 16 k-points, spin-polarised): 18 s to 2.5 min each on 4 vCPUs (Intel Xeon).", "PBEsol+U search for the lowest filling of the orbitals (12 atoms, 16 k-points, spin-polarised, light settings): 3.7 min on 4 vCPUs (Intel Xeon).", "r²SCAN+U single point with independent-particle optics, 2 runs (12 atoms, 768 k-points, spin-polarised): 5.0 min (1 k-point for the optics, 63 empty bands) and 37 min (84 empty bands, k·p interpolation between the k-points) on 16 vCPUs (Intel Xeon).", "Together these used 20 vCPU-hours."]}}